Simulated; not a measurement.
{"formula": "TiTe2", "space_group": "P-3m1", "property": "the band gap in LAK, TASK, mTASK or HLE17, semilocal stand-ins for a hybrid", "method": {"name": "a meta-GGA made for gaps, starting from the crystal as relaxed in r²SCAN+rVV10", "program": "VASP 6.6.1", "settings": {"functional": "LAK"}, "run_in": "LAK", "in_general": "Each meta-GGA is self-consistent on the ground state's structure and magnetic order, without spin–orbit coupling. Against measured gaps, our mean signed errors for s–p semiconductors and for insulators over 4.5 eV were: TASK +0.1 and −0.5 eV, mTASK +0.4 and +0.5, LAK −0.2 and −2.4, HLE17 −0.3 and −1.7, and r²SCAN −0.6 and −2.5. All were low for oxides with empty d shells, and TASK averaged −0.7 in oxides and fluorides. VASP gives the levels, and our own scripts find the band edges. Any check in GPAW calls Libxc through a wrapper of our own for LAK and HLE17, and makes some of its PAW files afresh."}, "values": {"band_gap_in_LAK_in_eV": 0, "excess_of_the_least_direct_gap_over_the_band_gap_in_LAK_in_eV": null}, "structure": {"cell": {"a": 3.78, "c": 6.622}, "sites": [["Ti", "1a", 0, 0, 0], ["Te", "2d", "1/3", "2/3", 0.2565]], "relaxed_in": "r²SCAN+rVV10", "starting_structure": "a measured one from the Crystallography Open Database"}, "notes_on_the_results": {"notes": ["Band gap in LAK, by VASP, on the structure that r²SCAN+rVV10 gave: none, as the valence and conduction bands overlap, by at least 0.61 eV. It was run without spin, as the ground state has no moments, so a gap that needs moments, as a Mott insulator's does, would be missed.", "Band gap in r²SCAN+rVV10 itself, by our DFT code in the ground state: none, as the valence and conduction bands overlap, by at least 0.59 eV."]}, "run_times": {"this_calculation": ["VASP, LAK ground state and band-edge search (3 atoms, 320 k-points): 87 s on 16 vCPUs (AMD EPYC)."]}}